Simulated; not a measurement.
{"title": "Dissociative adsorption, on bare Ru(0001): BH₃ monomer dissociates at its bond to H", "sort": "dissociative adsorption", "process": "Steps of this sort occur in chemical vapour and atomic layer deposition. These molecules and this surface are one of many combinations that were calculated for comparison, and need not be a working process.", "equation": "BH₃ → BH₂* + H*", "notation": "A star marks what is bound to the surface. BH₃ arrives as a monomer. Such compounds can form dimers or chains, and the energies leave out what it takes to part those.", "surface": "bare Ru(0001)", "molecules": ["BH₃, borane"], "series": [{"series": "on several surfaces: BH₃ monomer dissociates at its bond to H", "what_changes": "the surface", "here": "bare Ru(0001)"}, {"series": "on bare Ru(0001): BL₃ dissociates at its bond to L", "what_changes": "the ligand L", "here": "H (monomer)"}], "method": {"slab": "The slab was cut from the bulk crystal, with 4 atomic layers. The lowest 2 are held at the bulk's places. The cell has r²SCAN+rVV10's own lattice constants. For this record DFT relaxed all but the 32 held atoms of the slab's 64 (Ru₆₄), in a periodic cell of 10.79 by 10.79 Å at 120° (1.01 nm²) that is 25 Å high.", "dft": "Plane-wave PAW DFT in our DFT code, with a cutoff of 510 eV (around which the plane waves fade out), a 3×3 mesh of k-points shifted from Γ by 0.5 and 0.5 of a step, Gaussian smearing of 0.2 eV and a dipole correction. Each gas is one molecule in a box, at the same cutoff. Structures were converged on r²SCAN+rVV10's own forces, to 0.03 eV/Å unless a doubt says otherwise, by our optimiser, in which a learned potential only chooses the next point. Each energy is then a single point with a search for lower electronic states, magnetic ones included. The values in rev-vdW-DF2 and RPBE are such single points on r²SCAN+rVV10's structures, and not those methods' own minima or saddles. RPBE has no dispersion term, so can put a state that dispersion binds, as it does a large adsorbed molecule, far too high.", "search": "Paths were searched with the potential PET-MAD (PET-MAD-S 1.6, learned from r²SCAN without spin), with D3(BJ) added. From 6 choices of reacting atoms it relaxed 224 poses with the bonds half made, tried to climb from 32 of them to saddles, and drove the bonds from 20 other starts, and found 36 paths, repeats included. The choices were of these sorts: over one Ru atom; with the molecule's B brought to a Ru atom bonded to nine Ru, and its H to a Ru atom bonded to nine Ru. A second learned potential made 153 further searches for saddles and relaxed 200 poses of the adsorbed gas. 9 of the lowest paths were then tried in DFT. The record gives one that runs downhill from the gas if there is one, and otherwise the lowest, preferring those without side reactions. Each saddle has a negative curvature in DFT, and was followed down on both sides. A lower path, or another reaction altogether, may exist. Any barrier between the gas and the path's start wasn't searched for in DFT.", "zero_point_terms": "They are harmonic, from the vibrations of 6 atoms at and around the reacting bonds, with all the others held. Each is for r²SCAN+rVV10's own states, and needn't suit a method whose value is between others.", "warnings": "The optimiser's points go through the program's interface for dynamics, which can warn of a trajectory's energy whenever the search jumps to an unrelated structure. A real change of electronic state at a given structure shows against its single point, and is then listed as a doubt."}, "known_errors": ["This sort of step missed our check against measurements. Against 10 barriers from the gas to the dissociation of H₂, CH₄ and NH₃ on elemental metals, derived from experiments, r²SCAN+rVV10 was off by 0.34 eV on average (55% of their mean size), and too low in 9. Of 24 differences over 0.3 eV between those cases, r²SCAN+rVV10 had the right sign in 24, and was off by 0.26 eV (35%) on average. Most of the references are for a rigid face, where ours relaxes. That of H₂ on Ru is on the way in from the gas, where ours is a later saddle. No precursor was checked.", "In 97 random steps of this kind, searched with one potential, a second search with twice the tries found a path more than 0.1 eV lower, or one with no barrier, in 16, where barriers averaged 0.9 eV. Three slower ones hadn't ended, and neither search can find a mechanism that wasn't among its routes.", "On our structures, mostly of non-metals, VASP's single points repeated 133 of r²SCAN+rVV10's barriers to 0.008 eV on average (1% of their mean size), and 159 reaction energies to 0.012 eV (1%). A finer k-mesh moved such values by under 0.01 eV on average (under 1%), and by 0.17 eV at most.", "Energies are electronic ones, extrapolated to no smearing, with no zero-point, thermal or entropy terms and no spin–orbit coupling. They hold for this slab and coverage, and the slab's size wasn't varied for this case."], "reacting_bonds": {"site_and_mechanism": "with the molecule's B brought to a Ru atom bonded to nine Ru, and its H to a Ru atom bonded to nine Ru (as the search began, since a pair that it drew together doesn't meet on the path)", "bonds_to_break": ["B65–H67"], "pairs_that_the_search_drew_together": ["B65–Ru51", "H67–Ru56"]}, "outcome": "One saddle was found on the path.", "values": [{"quantity": "barrier", "definition": "The energy of the saddle less that of the path's start.", "eV": {"r²SCAN+rVV10": 0.29, "rev-vdW-DF2": 0.31, "RPBE": 0.34}, "agreement": "The slab's 2 methods with dispersion span 0.02 eV, or 7% of r²SCAN+rVV10's value.", "zero_point_term_to_add_eV": {"r²SCAN+rVV10": -0.09}}, {"quantity": "saddle's energy from the gas", "definition": "The energy of the saddle less that of the reactants apart. It's negative where the saddle lies below the gas's level.", "eV": {"r²SCAN+rVV10": -3.0, "rev-vdW-DF2": -2.64, "RPBE": -1.98}, "agreement": "The slab's 2 methods with dispersion agree on the sign, and span 0.36 eV, or 12% of r²SCAN+rVV10's value. RPBE, without dispersion, has the same sign as r²SCAN+rVV10.", "zero_point_term_to_add_eV": {"r²SCAN+rVV10": -0.05}}, {"quantity": "reverse barrier", "definition": "The energy of the saddle less that of the path's end.", "eV": {"r²SCAN+rVV10": 0.22, "rev-vdW-DF2": 0.21, "RPBE": 0.2}, "agreement": "The slab's 2 methods with dispersion span 0.01 eV, or 5% of r²SCAN+rVV10's value.", "zero_point_term_to_add_eV": {"r²SCAN+rVV10": -0.02}}, {"quantity": "adsorption energy", "definition": "The energy of the path's start less that of the reactants apart. It's negative where the gas binds, before it reacts. Only places near the reacting sites were searched.", "eV": {"r²SCAN+rVV10": -3.29, "rev-vdW-DF2": -2.95, "RPBE": -2.31}, "agreement": "The slab's 2 methods with dispersion agree on the sign, and span 0.34 eV, or 10% of r²SCAN+rVV10's value. RPBE, without dispersion, has the same sign as r²SCAN+rVV10.", "zero_point_term_to_add_eV": {"r²SCAN+rVV10": 0.04}}, {"quantity": "reaction energy", "definition": "The energy of the path's end less that of the reactants apart. It's negative where the step releases energy. The product is the minimum in which this path ends, and may not be the lowest.", "eV": {"r²SCAN+rVV10": -3.22, "rev-vdW-DF2": -2.85, "RPBE": -2.17}, "agreement": "The slab's 2 methods with dispersion agree on the sign, and span 0.37 eV, or 11% of r²SCAN+rVV10's value. RPBE, without dispersion, has the same sign as r²SCAN+rVV10.", "zero_point_term_to_add_eV": {"r²SCAN+rVV10": -0.03}}], "rate_constants": {"about": "log₁₀ of rates in s⁻¹ over one saddle at one site, by harmonic transition-state theory. Each takes its method's energies, and r²SCAN+rVV10's quantum vibrations of the atoms that the zero-point terms cover, with those under 50 cm⁻¹ raised to that. The spread is that of the methods with dispersion. It isn't the whole error, since tunnelling, other paths, anharmonic motion and the other atoms' entropy are left out. None is given where a barrier is too low for the theory, or from a molecule that the method binds by under 3kT. They haven't been checked against measurements, and aren't rates of growth or etching.", "tables": [{"of": "From the path's start over the saddle. The molecule can desorb instead, so this doesn't rank gases by how readily they react.", "rates": [{"celsius": 100, "log10_per_second": {"r²SCAN+rVV10": 10.3, "rev-vdW-DF2": 10.0, "RPBE": 9.7}, "spread_in_decades": 0.3}, {"celsius": 200, "log10_per_second": {"r²SCAN+rVV10": 11.0, "rev-vdW-DF2": 10.8, "RPBE": 10.5}, "spread_in_decades": 0.2}, {"celsius": 300, "log10_per_second": {"r²SCAN+rVV10": 11.5, "rev-vdW-DF2": 11.3, "RPBE": 11.1}, "spread_in_decades": 0.2}, {"celsius": 400, "log10_per_second": {"r²SCAN+rVV10": 11.8, "rev-vdW-DF2": 11.6, "RPBE": 11.5}, "spread_in_decades": 0.2}]}, {"of": "Backwards from the path's end over the saddle.", "rates": [{"celsius": 100, "log10_per_second": {"r²SCAN+rVV10": 10.4, "rev-vdW-DF2": 10.4, "RPBE": 10.6}, "spread_in_decades": 0.0}, {"celsius": 200, "log10_per_second": {"r²SCAN+rVV10": 11.0, "rev-vdW-DF2": 11.1, "RPBE": 11.2}, "spread_in_decades": 0.1}, {"celsius": 300, "log10_per_second": {"r²SCAN+rVV10": 11.5, "rev-vdW-DF2": 11.5, "RPBE": 11.6}, "spread_in_decades": 0.0}, {"celsius": 400, "log10_per_second": {"r²SCAN+rVV10": 11.8, "rev-vdW-DF2": 11.8, "RPBE": 11.9}, "spread_in_decades": 0.0}]}]}, "notes": ["A separate search over sites and conformers found no product of this equation alone that lies more than 0.05 eV below this path's.", "In the potential, 1 of the 36 paths that were found reached the product with no saddle."], "states": {"about": "All of these are r²SCAN+rVV10's, unless a key names another method. An atom's number is its place in the cell, and a bonded neighbour is any atom within about 1.3 times the sum of the covalent radii, which at a saddle can be a mere contact. Energies count from the surface before the step, with any arriving gas far away. An imaginary wavenumber is from DFT's curvature along a direction that the optimiser's model gave, so its size is a lower limit. Stiff vibrations are the harmonic ones above 1300 cm⁻¹, of the atoms around the reacting bonds alone. Where a molecule has no bound empty level, its LUMO is a state of its box. A d band's centre is taken from 10 eV below the Fermi level to 5 eV above. The dipole is the whole cell's, and is positive where its positive end is on top.", "in_order": [{"state": "the surface before the step", "is": "a minimum", "bonded_neighbours_Å": {"Ru51": "9 Ru at 2.57 to 2.70", "Ru56": "9 Ru at 2.57 to 2.70"}, "bader_charges_e": {"Ru51": -0.06, "Ru56": -0.06}, "work_function_eV": 5.15, "d_band_centres_from_the_fermi_level_eV": {"Ru51": -1.65, "Ru56": -1.65}, "dipole_e_Å": 0.02}, {"state": "the arriving gas", "is": "a molecule of BH₃", "lengths_Å": {"B65–H67": 1.19}, "stiff_vibrations_per_cm": [2562, 2691, 2692], "bonded_neighbours_Å": {"B65": "H67 1.19, H68 1.19, H66 1.19", "H67": "B65 1.19"}, "bader_charges_e": {"B65": 1.94, "H67": -0.65}, "homo_lumo_gap_eV": {"r²SCAN+rVV10": 6.27}}, {"state": "the path's start", "is": "a minimum", "energy_eV": -3.29, "lengths_Å": {"B65–H67": 1.32, "B65–Ru51": 2.13, "H67–Ru56": 3.32}, "stiff_vibrations_per_cm": [1309, 1775, 1835, 1838], "bonded_neighbours_Å": {"Ru51": "H67 1.83, B65 2.13, 9 Ru at 2.60 to 2.82", "Ru56": "9 Ru at 2.54 to 2.74", "B65": "H68 1.32, H67 1.32, H66 1.32, Ru51 2.13, Ru52 2.13, Ru63 2.13", "H67": "B65 1.32, Ru51 1.83"}, "bader_charges_e": {"Ru51": 0.03, "Ru56": -0.03, "B65": 1.08, "H67": -0.46, "sum over the atoms from the gas": -0.3}, "work_function_eV": 4.95, "dipole_e_Å": 0.12, "other_bonds_since_the_reactants": "Ru51–H67, Ru52–B65, Ru52–H68, Ru63–B65 and Ru63–H66 formed"}, {"state": "the saddle", "is": "a saddle", "energy_eV": -3.0, "lengths_Å": {"B65–H67": 2.14, "B65–Ru51": 2.08, "H67–Ru56": 3.21}, "imaginary_wavenumber_per_cm": 348, "stiff_vibrations_per_cm": [1832, 1884, 1910], "bonded_neighbours_Å": {"Ru51": "H67 1.63, B65 2.08, 9 Ru at 2.62 to 2.84", "Ru56": "9 Ru at 2.54 to 2.74", "B65": "H66 1.31, H68 1.31, Ru52 2.07, Ru63 2.07, Ru51 2.08", "H67": "Ru51 1.63"}, "bader_charges_e": {"Ru51": -0.03, "Ru56": -0.02, "B65": 0.81, "H67": -0.15, "sum over the atoms from the gas": -0.25}, "work_function_eV": 4.98, "dipole_e_Å": 0.1, "other_bonds_since_the_reactants": "Ru51–H67, Ru52–B65, Ru52–H68, Ru63–B65 and Ru63–H66 formed"}, {"state": "the path's end", "is": "a minimum", "energy_eV": -3.22, "lengths_Å": {"B65–H67": 3.17, "B65–Ru51": 2.09, "H67–Ru56": 3.35}, "stiff_vibrations_per_cm": [1810, 1860], "bonded_neighbours_Å": {"Ru51": "H67 1.82, B65 2.09, 9 Ru at 2.62 to 2.84", "Ru56": "9 Ru at 2.54 to 2.75", "B65": "H66 1.32, H68 1.32, Ru63 2.06, Ru52 2.06, Ru51 2.09", "H67": "Ru51 1.82, Ru50 1.93, Ru55 1.94"}, "bader_charges_e": {"Ru51": 0.02, "Ru56": -0.02, "B65": 0.73, "H67": -0.27, "sum over the atoms from the gas": -0.44}, "work_function_eV": 5.01, "dipole_e_Å": 0.08, "other_bonds_since_the_reactants": "Ru50–H67, Ru51–H67, Ru52–B65, Ru52–H68, Ru55–H67, Ru63–B65 and Ru63–H66 formed"}]}, "structures": {"about": "Positions in Å of the reacting groups and the atoms that hold them, with the vacuum along +z. The slab is periodic in its plane, so two bonded atoms may be printed a cell apart. The minima and saddles are r²SCAN+rVV10's.", "the path's start": "Ru50 0.00 3.11 12.30; Ru51 -1.29 5.42 12.36; Ru52 -2.70 7.86 12.36; Ru55 1.36 5.45 12.30; Ru56 0.04 7.81 12.30; Ru63 -4.11 5.42 12.36; B65 -2.70 6.23 13.73; H66 -3.79 5.61 14.15; H67 -1.62 5.60 14.15; H68 -2.70 7.48 14.15", "the saddle": "Ru50 -0.01 3.09 12.30; Ru51 -1.27 5.41 12.39; Ru52 -2.70 7.87 12.36; Ru55 1.36 5.47 12.30; Ru56 0.04 7.81 12.30; Ru63 -4.11 5.41 12.36; B65 -2.71 6.24 13.63; H66 -3.71 5.56 14.15; H67 -0.86 5.21 13.95; H68 -2.63 7.45 14.15", "the path's end": "Ru50 -0.01 3.10 12.32; Ru51 -1.29 5.41 12.39; Ru52 -2.70 7.87 12.36; Ru55 1.35 5.47 12.32; Ru56 0.04 7.82 12.30; Ru63 -4.12 5.41 12.36; B65 -2.74 6.25 13.63; H66 -3.75 5.57 14.14; H67 0.00 4.67 13.45; H68 -2.66 7.47 14.13"}, "run_times": ["search for the step's paths with the learned potential PET-MAD and D3(BJ) (68 atoms): 1,097 s on 16 vCPUs (AMD EPYC).", "first guesses at the step's saddles with the learned potential PET-MAD and D3(BJ) (68 atoms): 211 s on 16 vCPUs (Intel Xeon).", "searches for saddles and their ends with a learned potential, and not DFT, 3 runs (68 atoms): 14 to 37 s each on one shared H100.", "turning groups about their bonds, with no energies: 1 s on 4 vCPUs (Intel Xeon).", "relaxations with a learned potential, and not DFT, 2 runs (68 atoms): 16 to 33 s each on one shared H100.", "checks of the proposed structures with the learned potential PET-MAD and D3(BJ), 2 runs (68 atoms): 13 to 57 s each on 8 vCPUs (AMD EPYC, Intel Xeon).", "r²SCAN+rVV10 relaxation in our DFT code, with the learned potential PET-MAD choosing the steps, 8 runs (64 to 68 atoms): 105 to 696 s each on 16 vCPUs (AMD EPYC, Intel Xeon).", "r²SCAN+rVV10 single point in our DFT code, with a search for lower electronic states, 11 runs (64 to 68 atoms): 568 to 1,998 s each on 16 vCPUs (AMD EPYC, AMD EPYC 9755, Intel Xeon).", "r²SCAN+rVV10 relaxation of a molecule in our DFT code, with the learned potential PET-MAD choosing the steps (4 atoms): 14 s on 8 vCPUs (AMD EPYC).", "r²SCAN+rVV10 single point of a molecule in our DFT code, with a search for lower electronic states (4 atoms): 16 s on 8 vCPUs (AMD EPYC).", "r²SCAN+rVV10 search for saddles and their ends in our DFT code, with the learned potential PET-MAD choosing the steps (68 atoms): 3,737 s on 16 vCPUs (AMD EPYC).", "search for the lowest product with the learned potential PET-MAD and D3(BJ) (68 atoms): 263 s on 16 vCPUs (AMD EPYC).", "rev-vdW-DF2 single point of a molecule in our DFT code, with a search for lower electronic states (4 atoms): 22 s on 8 vCPUs (AMD EPYC 9755).", "RPBE single point of a molecule in our DFT code, with a search for lower electronic states (4 atoms): 10 s on 8 vCPUs (AMD EPYC 9755).", "rev-vdW-DF2 single point in our DFT code, with a search for lower electronic states (64 atoms): 333 s on 16 vCPUs (AMD EPYC).", "RPBE single point in our DFT code, with a search for lower electronic states (64 atoms): 264 s on 16 vCPUs (AMD EPYC).", "rev-vdW-DF2 single points on 3 structures in our DFT code, with a search for lower electronic states (68 atoms): 823 s on 16 vCPUs (AMD EPYC).", "RPBE single points on 3 structures in our DFT code, with a search for lower electronic states (68 atoms): 1,176 s on 16 vCPUs (Intel Xeon 6975P-C).", "r²SCAN+rVV10 force constants by finite differences in our DFT code, 4 runs (64 to 68 atoms): 492 to 2,176 s each on 16 vCPUs (AMD EPYC, AMD EPYC 9755, Intel Xeon).", "r²SCAN+rVV10 force constants by finite differences in our DFT code (4 atoms): 91 s on 8 vCPUs (AMD EPYC 9755)."]}